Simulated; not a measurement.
{"step": "CHCHCHCHC* → CHCHCH* + CHC*", "face": "PtSi(011)", "about": "Part of a network of reactions for the thermal atomic layer deposition of PtSi on itself. The slab was cut from the crystal at rev-vdW-DF2's lattice (a = 5.657, b = 3.626, c = 5.967 Å), and is 8.2 Å thick, with its lowest 50% of atoms held and Si outermost. In rev-vdW-DF2 it had the lowest surface energy of 37 endings of 9 low-index faces that aren't polar, each in its smallest cell, at chemical potentials midway between those of the film's equilibria with its two neighbouring solids. In rev-vdW-DF2's tests of this slab with Cl, CO and an adatom, a finer k-mesh than the energies' moved an energy of adsorption by up to 0.02 eV (1.4%), and more held layers by 0.11 eV (9.7%), where the percentages are of those energies' mean size.", "method": "Plane-wave PAW DFT in our DFT code. rev-vdW-DF2 made the structures and vibrations, from starts that learned potentials proposed, and r²SCAN+rVV10, optB88-vdW and RPBE are single points on those structures. optB88-vdW is close kin to rev-vdW-DF2, so their agreement shows little, and RPBE has no dispersion, so it binds large fragments too weakly. A star marks what is adsorbed. Each fragment is alone in its cell on a clean face, where a film that grows is crowded and rough. Energies are electronic, with no zero-point energy unless they say so. The slab is Pt48Si48, with its lowest 48 atoms held, in a cell of 1.58 nm² by 25 Å, with a dipole correction. Its k-mesh is 2×2 shifted for structures and 2×2 shifted for energies, which are extrapolated from a Gaussian smearing of 0.2 eV. Each energy had a search for lower electronic states. rev-vdW-DF2's also tested for a magnet, and the other methods have spin only where it found one. Wavenumbers are with the slab held still, so by the reduced mass the stretch of a bond to one of its atoms is too low, by up to about half where that atom is much the lighter. Reactants and products are each at their lowest found, and apart, from runs that aren't among those timed here. Atoms count as bonded within 1.22 times the sum of their covalent radii plus 0.1 Å, and hollows of different stacking aren't told apart.", "search": "The learned potential PET-MAD began 18 scans and 40 guesses with the bonds half made, and refined the lowest, which it also tried at 24 other places. Another learned potential climbed from 32 copies of the lowest tops. DFT tried 3 of the lowest paths, and a lower one may exist. Moves between sites and conformers are taken to be faster than the step. One calculator jumped between all these structures, which is the likely cause of any warning on its trajectory's energy.", "known_errors": ["Against 15 barriers of small molecules on Ru, Rh, Ir and NiAl, derived from measurements (three are those of functionals that match molecular beams, one of them RPBE), the mean absolute error was 0.41 eV (46% of the mean size) in rev-vdW-DF2, 0.50 (55%) in r²SCAN+rVV10, 0.35 (39%) in optB88-vdW and 0.16 (18%) in RPBE. On average rev-vdW-DF2 put the 7 from the gas 0.56 eV (77%) too low, the 5 splittings on the surface 0.29 eV (31%) too low and the 3 recombinations 0.28 eV (22%) too high. In rev-vdW-DF2, 29 differences between them of over 0.2 eV (0.87 on average) were 58% off, and 86% had the right sign. So rev-vdW-DF2 missed our pass mark (0.2 eV and 25%, with differences under 50% off and 85% right in sign). RPBE met it. Trends between faces are barely tested. No measured case had a halogen, a precursor or a large ligand, or was on Mo or a silicide.", "A random 162 steps were searched again on PET-MAD alone, about three times as hard and from another seed. In rev-vdW-DF2 its top was over 0.1 eV lower (about 14% of a typical barrier) in 24, and that much higher in 11. Only 10 of the lower ones were converged saddles that lead to the products, and those were at most 0.5 eV lower.", "As a test of the program alone, VASP made r²SCAN+rVV10 single points on the same structures for 1099 steps of smaller fragments without spin. Its barriers differed from our DFT code's by a mean 0.004 eV (0.6% of their mean size), and by at most 0.03."], "outcome": "The top is a saddle that was converged on DFT's forces, with a negative curvature along its mode. DFT relaxations from its two sides gave the structures before and after it. Those could stop at 0.05 eV/Å, so either may be a shelf and no true minimum.", "top_above_the_reactants_eV": {"rev-vdW-DF2": 1.64, "r²SCAN+rVV10": 1.71, "optB88-vdW": 1.64, "RPBE": 1.76, "range": "0.12 eV, 7% of their mean size (0.07 eV without RPBE)"}, "reaction_energy_eV": {"rev-vdW-DF2": 0.41, "r²SCAN+rVV10": 0.37, "optB88-vdW": 0.43, "RPBE": 0.48, "range": "0.11 eV, 26% of their mean size (0.06 eV without RPBE)", "signs": "agree"}, "rates": {"about": "By transition-state theory, at kT/h over the highest in free energy of the top and the two sides, with no tunnelling, diffusion or count of equivalent paths. Where two fragments meet, a constant is per site, and is to be multiplied by both coverages. The adsorbate's atoms vibrate harmonically on a rigid slab, with imaginary modes and those under 50 cm⁻¹ raised to that, which understates the entropy of what is loosely bound.", "°C": [200, 300, 400], "forward": {"rev-vdW-DF2_zero_point_change_to_the_top_eV": -0.16, "rev-vdW-DF2_prefactor_over_the_top_at_300_°C_per_s": "1.8e+13", "log10_rate_constant_per_s": {"rev-vdW-DF2": [-2.6, 0.3, 2.3], "r²SCAN+rVV10": [-3.3, -0.3, 1.8], "optB88-vdW": [-2.6, 0.3, 2.3], "RPBE": [-3.9, -0.8, 1.4], "range": [1.3, 1.1, 0.9], "range_without_RPBE": [0.7, 0.6, 0.5]}}, "backward": {"rev-vdW-DF2_zero_point_change_to_the_top_eV": -0.04, "rev-vdW-DF2_prefactor_over_the_top_at_300_°C_per_s": "2.2e+12", "log10_rate_constant_per_s": {"rev-vdW-DF2": [-0.4, 1.9, 3.4], "r²SCAN+rVV10": [-1.6, 0.9, 2.6], "optB88-vdW": [-0.1, 2.1, 3.6], "RPBE": [-1.0, 1.4, 3.0], "range": [1.5, 1.2, 1.0], "range_without_RPBE": [1.5, 1.2, 1.0]}}}, "in_rev-vdW-DF2": {"apart": {"CHCHCHCHC*": "C to 2 Si; C to 1 Si", "CHCHCH*": "C to 1 Pt and 1 Si; C to 1 Si", "CHC*": "C to 1 Si"}, "along_the_path": {"before": {"eV_against_the_top_on_the_structures_mesh": -0.95, "parting_C2–C4_Å": 1.52, "bonded": "C to 1 Pt and 1 Si; C to 1 Si (×2)"}, "top": {"eV_against_the_top_on_the_structures_mesh": 0.0, "parting_C2–C4_Å": 2.15, "bonded": "C to 1 Si (×3)"}, "after": {"eV_against_the_top_on_the_structures_mesh": -0.93, "parting_C2–C4_Å": 4.5, "bonded": "C to 1 Si (×3)"}}, "at_the_top": {"bonds_to_the_slab_Å": {"C1–Si(s)": [1.81], "C4–Si(s)": [1.86], "C8–Si(s)": [1.87]}, "own_bonds_Å": {"C1–C2": 1.26, "C2–H3": 1.08, "C4–H5": 1.1, "C4–C6": 1.45, "C6–H7": 1.1, "C6–C8": 1.39, "C8–H9": 1.1}, "bader_charge_e": -2.15, "bader_charges_e": {"C1": -0.79, "C2": -0.13, "H3": 0.12, "C4": -0.72, "H5": 0.06, "C6": -0.01, "H7": 0.03, "C8": -0.75, "H9": 0.04}, "work_function_eV": {"clean": 5.07, "with_it": 4.68}, "largest_move_of_a_slab_atom_Å": 0.18, "wavenumbers_cm-1": "416i 78 97 183 219 246 366 407 444 488 558 597 655 685 756 879 906 995 1135 1228 1303 1400 1747 2967 3024 3026 3205", "structure_Å": "C1 0.00 0.00 1.58; C2 0.46 0.94 2.30; H3 0.27 1.54 3.17; C4 2.32 1.86 1.72; H5 2.79 1.04 2.28; C6 2.53 3.17 2.30; H7 2.48 3.17 3.40; C8 2.79 4.42 1.75; H9 2.80 5.25 2.47; Si(s) -0.23 -0.85 0.00; Si(s) 2.17 1.66 -0.12; Si(s) 3.33 4.84 0.02"}}, "notes_on_the_results": {"doubts": ["CHCHCHCHC* moves an atom of the slab by 1.25 Å, so it doesn't simply lie on the face as that was cut."]}, "run_times": ["a search for a fragment's poses with the learned potential PET-MAD (105 atoms): 640 s on 16 vCPUs (AMD EPYC).", "a search for a step's saddles with the learned potential PET-MAD (105 atoms): 1,609 s on 16 vCPUs (AMD EPYC).", "rev-vdW-DF2 search for a saddle and its ends in our DFT code, with the learned potential PET-MAD choosing the steps, 2 runs (105 atoms): 1,528 to 2,114 s each on 16 vCPUs (Intel Xeon).", "rev-vdW-DF2 relaxation of a slab in our DFT code (96 atoms): 43 s on 16 vCPUs (AMD EPYC).", "rev-vdW-DF2 single point on a slab in our DFT code, with a search for lower electronic states, 3 runs (96 to 105 atoms): 25 to 628 s each on 16 vCPUs (AMD EPYC, Intel Xeon).", "r²SCAN+rVV10 single point on a slab in our DFT code, with a search for lower electronic states, 2 runs (96 to 105 atoms): 137 to 186 s each on 16 vCPUs (AMD EPYC).", "optB88-vdW single point on a slab in our DFT code, with a search for lower electronic states, 2 runs (96 to 105 atoms): 42 to 131 s each on 16 vCPUs (AMD EPYC, Intel Xeon).", "RPBE single point on a slab in our DFT code, with a search for lower electronic states, 2 runs (96 to 105 atoms): 25 to 37 s each on 16 vCPUs (AMD EPYC).", "searches for saddles and their ends with a learned potential, and not DFT (105 atoms): 8 s on one shared H100.", "rev-vdW-DF2 force constants of an adsorbate by finite differences in our DFT code, 2 runs (105 atoms): 485 to 1,016 s each on 16 vCPUs (AMD EPYC)."]}